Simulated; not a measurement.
{"formula": "C18H18N2S2", "space_group": "Cc", "property": "refractive index and optical absorption", "method": {"name": "r²SCAN+rVV10 by independent particles, moved to HSE06's gap, without excitons, local fields, phonons or spin–orbit coupling", "program": "dft", "known_error": "In our tests on three crystals of molecules or rare-gas atoms the refractive index was 6 to 9% too high, partly because their relaxed cells are denser than the measured ones."}, "notes": ["Local fields, which are strong in a molecule or a molecular ion, would lower the index most along its bonds, and can halve the birefringence.", "The onsets rest on HSE06's gap, which is too narrow in such crystals, and leave out excitons, which lower a real edge and so take back much of that error, or reverse it. In our two tests, that gap lay 0.3 and 0.4 eV above the measured edge of absorption.", "Coordinates of k are in the reciprocal axes of the conventional cell.", "The remaining notes are on the crystal's structure and ground state.", "In a crystal of molecules, the gap in r²SCAN+rVV10 was typically 35 to 45% narrower than by G₀W₀ in our tests."], "structure": {"cell": {"a": 34.282, "b": 5.356, "c": 8.784, "beta": 102.61}, "sites": [["C", "4a", 0, 0.0199, 0], ["C", "4a", 0.0078, 0.3824, 0.1716], ["C", "4a", 0.0402, 0.0424, 0.9973], ["C", "4a", 0.0482, 0.4044, 0.1696], ["C", "4a", 0.064, 0.232, 0.0814], ["C", "4a", 0.1365, 0.2868, 0.4994], ["C", "4a", 0.1453, 0.0829, 0.4146], ["C", "4a", 0.167, 0.4447, 0.5741], ["C", "4a", 0.1847, 0.036, 0.4061], ["C", "4a", 0.2065, 0.4018, 0.5637], ["C", "4a", 0.2151, 0.194, 0.4807], ["C", "4a", 0.2388, 0.4217, 0.1402], ["C", "4a", 0.3132, 0.3874, 0.3531], ["C", "4a", 0.3696, 0.322, 0.5764], ["C", "4a", 0.4079, 0.42, 0.5369], ["C", "4a", 0.4437, 0.2706, 0.6113], ["C", "4a", 0.4458, 0.068, 0.7093], ["C", "4a", 0.4832, 0.3071, 0.587], ["H", "4a", 0.0532, 0.0875, 0.428], ["H", "4a", 0.0665, 0.4493, 0.7345], ["H", "4a", 0.0953, 0.2417, 0.0779], ["H", "4a", 0.106, 0.3237, 0.5077], ["H", "4a", 0.1216, 0.0394, 0.8551], ["H", "4a", 0.1604, 0.3965, 0.1411], ["H", "4a", 0.1917, 0.1238, 0.8409], ["H", "4a", 0.2269, 0.2687, 0.1977], ["H", "4a", 0.2459, 0.1552, 0.4754], ["H", "4a", 0.2549, 0.3451, 0.0566], ["H", "4a", 0.3253, 0.3979, 0.0499], ["H", "4a", 0.3659, 0.1242, 0.5469], ["H", "4a", 0.3704, 0.3429, 0.7008], ["H", "4a", 0.4044, 0.415, 0.4096], ["H", "4a", 0.4119, 0.3824, 0.0699], ["H", "4a", 0.4228, -0.0188, 0.7581], ["H", "4a", 0.482, 0.3724, 0.9352], ["H", "4a", 0.4935, 0.1715, 0.3154], ["N", "4a", 0.3344, 0.4531, 0.4931], ["N", "4a", 0.4843, 0.0228, 0.2457], ["S", "4a", 0.274, 0.4006, 0.7843], ["S", "4a", 0.3233, 0.1387, 0.2531]], "relaxed_in": "r²SCAN+rVV10", "starting_structure": "a measured one from the Crystallography Open Database"}, "values": {"refractive_index_at_long_wavelengths": 1.84, "electronic_permittivity": 3.39, "refractive_index_at_589_nm": 1.9, "refractive_index_at_589_nm_by_polarisation": {"nearly perpendicular to the ab plane": 1.81, "along b": 1.9, "at 4° from a": 1.99}, "birefringence_at_long_wavelengths": 0.164, "birefringence_at_589_nm": 0.184, "abbe_number": 19, "onset_of_direct_absorption_at_1_per_μm_eV": 3.97, "onset_above_band_gap_eV": 0.22, "onset_of_direct_absorption_at_10_per_μm_eV": 4.28, "direct_absorption_at_589_nm_per_μm": 0, "efficiency_of_an_ideal_solar_cell_0.5_μm_thick_by_direct_absorption_percent": 0.1}, "ground_state": {"method": "r²SCAN+rVV10", "program": "dft", "energy_above_hull_meV_per_atom": 157, "magnetic_order": "none"}, "notes_on_the_results": {"notes": ["Every transition is moved up by 0.73 eV, which makes the least direct gap 3.75 eV, as in HSE06. That is also its band gap, to within 0.02 eV.", "The transition across r²SCAN+rVV10's least direct gap, at the zone-boundary point k = (0.5, 0.5, 0), is forbidden or nearly so: its Kane energy 2|p|²/m is under 0.01 eV. The first transition at that point whose mean Kane energy is 1 eV or more lies 0.61 eV higher.", "Some polarisation reaches 1 per μm at 3.95 eV, and at 4.20 eV all of them do, a spread of 0.25 eV. The first polarisation lies along b and the last at 40° from a, 90° apart.", "Up to 11 eV, the mean ε₂, smoothed by 0.1 eV, has peaks of 2.6 at 4.5 eV, 4.5 at 5.1 eV, 4.6 at 5.6 eV and 4.9 at 6.1 eV."]}, "run_times": {"this_property": ["HSE06 single point with band energies (80 atoms, 15 k-points, bands at 5 k-points): 90 s on 32 vCPUs (Intel Xeon).", "r²SCAN+rVV10 single point with independent-particle optics (80 atoms, 36 k-points, 303 bands, k·p interpolation between the k-points): 2.8 min on 16 vCPUs (Intel Xeon).", "r²SCAN+rVV10 single point with independent-particle optics (80 atoms, 36 k-points, 1 k-point for the optics, 111 empty bands): 46 s on 16 vCPUs (AMD EPYC).", "Together these used 1.7 vCPU-hours."]}}